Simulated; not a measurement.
{"formula": "Tl2NiAsF6", "space_group": "P-1", "property": "orbital make-up of the electronic states", "method": {"name": "r²SCAN+U (U = 2.4 eV on Ni), with Löwdin's projections of the states", "program": "our DFT code", "known_error": "In our tests on eleven compounds of Cr to Ni, VASP's U, which acts on other orbitals than our DFT code's, gave the d states 1 to 9 points more of the valence edge, in one made the lowest empty state another band's, and moved the d states' centre up by up to 0.4 eV and the anion's p down by up to 0.6 in the five where those were compared, while another choice of orbitals often changes a share by 10 to 60% of itself."}, "notes": ["Our DFT code projects the states on free atoms' orbitals, made orthogonal by Löwdin's method, and our own script averages over energy, so counts and shares are approximate.", "A shell's centre is the mean energy of the middle 80% of its filled states, over all its element's atoms, and its marks are the means around their 10% and 90% points. Its count includes its share of the bonds, so a formally empty shell has one too.", "What a shell has below the lowest energy that is counted, as in the 2s bands of N, O and F, is left out, so its count can be short.", "Energies are from the valence-band top, and states are counted down to −12 eV, or −17 for Tl 6s and As 4s. A shell may have gaps between its marks, so its centre is a mean and needn't be a level. Weight in a distant band can pull a mark far out, and the centre too.", "The U lowers the filled states of the shell that it acts on and raises the empty ones, so these figures depend on its size.", "The shares of the highest filled and the lowest empty state are means over any states that are degenerate with them. Those within 0.3 eV can differ, since a flatter band nearby can outweigh that state.", "The rest of the states lies in shells that aren't named, such as most elements' outer s, or in no orbital, as between the atoms. Most metals' empty p shells aren't projected on, so their neighbours' counts and shares take in part of that weight.", "These states are calculated without spin–orbit coupling, which would split Tl 6p.", "The remaining notes are on the crystal's structure and ground state.", "In our tests on five chlorides and bromides, the gap in r²SCAN with a U was up to 1.5 eV too narrow. We have tested no fluoride, whose gap may be several eV too narrow.", "r²SCAN+U can choose the wrong magnetic order, or give one to a crystal that really has none."], "structure": {"cell": {"a": 5.177, "b": 5.636, "c": 6.231, "alpha": 69.73, "beta": 75.41, "gamma": 91.15}, "sites": [["Tl", "2i", 0.2389, 0.7377, 0.5215], ["Ni", "1a", 0, 0, 0], ["As", "1e", 0.5, 0.5, 0], ["F", "2i", 0.1697, 0.6707, 0.0892], ["F", "2i", 0.23, 0.1196, 0.6688], ["F", "2i", 0.2636, 0.1639, 0.1182]], "relaxed_in": "r²SCAN+U (U = 2.4 eV on Ni)", "starting_structure": "a calculated one from the Alexandria database"}, "values": {"filled_shells": {"Tl 6s": {"electrons_per_atom": 1.8, "centre_eV": -3.49, "lower_mark_eV": -6.2, "upper_mark_eV": -1.5}, "Tl 6p": {"electrons_per_atom": 0.5, "centre_eV": -4.26, "lower_mark_eV": -6.9, "upper_mark_eV": -1.5}, "Ni 3d": {"electrons_per_atom": 8.1, "centre_eV": -3.32, "lower_mark_eV": -6.1, "upper_mark_eV": -1.8}, "As 4s": {"electrons_per_atom": 1.8, "centre_eV": -8.73, "lower_mark_eV": -11.4, "upper_mark_eV": -1.9}, "As 4p": {"electrons_per_atom": 1.8, "centre_eV": -3.77, "lower_mark_eV": -7.2, "upper_mark_eV": -0.1}, "F 2p": {"electrons_per_atom": 5.6, "centre_eV": -4.53, "lower_mark_eV": -6.7, "upper_mark_eV": -2.4}}, "shares_within_0.3_eV_of_the_valence_band_top_percent": {"As 4p": 64, "F 2p": 17, "Tl 6s": 11, "Tl 6p": 6, "Ni 3d": 1, "the rest": 1}, "shares_within_0.3_eV_of_the_conduction_band_bottom_percent": {"As 4p": 68, "Tl 6p": 13, "F 2p": 12, "Tl 6s": 5, "the rest": 2}, "shares_of_the_highest_filled_state_percent": {"As 4p": 61, "Tl 6s": 18, "F 2p": 13, "Tl 6p": 6, "the rest": 1}, "shares_of_the_lowest_empty_state_percent": {"As 4p": 71, "F 2p": 14, "Tl 6p": 12, "Ni 3d": 1, "Tl 6s": 1, "the rest": 2}}, "ground_state": {"method": "r²SCAN+U", "program": "our DFT code", "energy_above_hull_meV_per_atom": 171, "magnetic_order": "antiferromagnetic"}, "run_times": {"this_property": ["Our DFT code, r²SCAN+U single point with density of states (20 atoms, 80 k-points, 640-point k-mesh for the density of states, spin-polarised): 3.7 min on 16 vCPUs (Intel Xeon)."]}}